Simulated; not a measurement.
{"title": "Dissociative adsorption, on bare wurtzite ZnO(10-10): GaMe₃ dissociates at its bond to Me", "sort": "dissociative adsorption", "process": "Steps of this sort occur in chemical vapour and atomic layer deposition. These molecules and this surface are one of many combinations that were calculated for comparison, and need not be a working process.", "equation": "GaMe₃ → GaMe₂* + Me*", "notation": "A star marks what is bound to the surface. Me is methyl.", "surface": "bare wurtzite ZnO(10-10)", "molecules": ["GaMe₃, trimethylgallium (TMGa)"], "series": [{"series": "on several surfaces: GaMe₃ dissociates at its bond to Me", "what_changes": "the surface", "here": "bare wurtzite ZnO(10-10)"}, {"series": "on bare wurtzite ZnO(10-10): MMe₃ dissociates at its bond to Me", "what_changes": "the central atom M", "here": "Ga"}], "method": {"slab": "The slab was cut from the bulk crystal, with 4 bilayers, of which the lowest 2 are held. Its back is bare and relaxed. The cell has r²SCAN+rVV10's own lattice constants. For this record DFT relaxed all but the 64 held atoms of the slab's 128 (Zn₆₄O₆₄), in a periodic cell of 12.90 by 10.39 Å at 90° (1.34 nm²) that is 27.5 Å high.", "dft": "Plane-wave PAW DFT in our DFT code, with a cutoff of 540 eV (around which the plane waves fade out), the Γ point alone, Gaussian smearing of 0.01 eV and a dipole correction. Each gas is one molecule in a box, at the same cutoff. Structures were converged on r²SCAN+rVV10's own forces, to 0.03 eV/Å unless a doubt says otherwise, by our optimiser, in which a learned potential only chooses the next point. Each energy is then a single point with a search for lower electronic states, magnetic ones included. The values in HSE06-D3(BJ), rev-vdW-DF2 and RPBE are such single points on r²SCAN+rVV10's structures, and not those methods' own minima or saddles. RPBE has no dispersion term, so can put a state that dispersion binds, as it does a large adsorbed molecule, far too high.", "search": "Paths were searched with the potential PET-MAD (PET-MAD-S 1.6, learned from r²SCAN without spin), with D3(BJ) added. From 8 choices of reacting atoms it relaxed 198 poses with the bonds half made, tried to climb from 32 of them to saddles, and drove the bonds from 20 other starts, and found 27 paths, repeats included. The choices were of these sorts: with the molecule's Ga brought to an O atom bonded to three Zn, and its C to a Zn atom bonded to three O, across the bond between those; with the molecule's Ga brought to an O atom bonded to three Zn, and its C to a Zn atom bonded to three O; with the molecule's Ga brought to an O atom bonded to four Zn, and its C to a Zn atom bonded to three O, across the bond between those. A second learned potential made 144 further searches for saddles and relaxed 200 poses of the adsorbed gas. The path that is given began as the second potential's proposal. 7 of the lowest paths were then tried in DFT. The record gives one that runs downhill from the gas if there is one, and otherwise the lowest, preferring those without side reactions. Each saddle has a negative curvature in DFT, and was followed down on both sides. A lower path, or another reaction altogether, may exist. Any barrier between the gas and the path's start wasn't searched for in DFT.", "zero_point_terms": "They are harmonic, from the vibrations of 15 atoms at and around the reacting bonds, with all the others held. Each is for r²SCAN+rVV10's own states, and needn't suit a method whose value is between others. None is given for a value whose free molecule isn't wholly among those atoms.", "warnings": "The optimiser's points go through the program's interface for dynamics, which can warn of a trajectory's energy whenever the search jumps to an unrelated structure. A real change of electronic state at a given structure shows against its single point, and is then listed as a doubt."}, "known_errors": ["This sort of step missed our check against measurements. Against 2 measured activation energies of water's and methanol's sticking on Si(001), with zero-point terms added, r²SCAN+rVV10 was off by 0.45 eV on average (123% of their mean size), and too low in each. On the same structures the error was 0.27 eV (74%) in HSE06-D3(BJ), 0.33 eV (92%) in rev-vdW-DF2, 0.15 eV (40%) in RPBE. An apparent activation energy of sticking is only a rough measure of the saddle's energy from the gas. No precursor was checked.", "In 97 random steps of this kind, searched with one potential, a second search with twice the tries found a path more than 0.1 eV lower, or one with no barrier, in 16, where barriers averaged 0.9 eV. Three slower ones hadn't ended, and neither search can find a mechanism that wasn't among its routes.", "On our structures, mostly of non-metals, VASP's single points repeated 133 of r²SCAN+rVV10's barriers to 0.008 eV on average (1% of their mean size), and 159 reaction energies to 0.012 eV (1%). A finer k-mesh moved such values by under 0.01 eV on average (under 1%), and by 0.17 eV at most.", "Energies are electronic ones, extrapolated to no smearing, with no zero-point, thermal or entropy terms and no spin–orbit coupling. They hold for this slab and coverage, and the slab's size wasn't varied for this case."], "reacting_bonds": {"site_and_mechanism": "with the molecule's Ga brought to an O atom bonded to three Zn, and its C to a Zn atom bonded to three O", "bonds_to_form": ["Ga129–O128", "C134–Zn114"], "bonds_to_break": ["Ga129–C134"]}, "outcome": "One saddle was found on the path.", "values": [{"quantity": "barrier", "definition": "The energy of the saddle less that of the adsorbed complex. The path itself starts 0.13 eV above the latter, and no barrier between those two was calculated.", "eV": {"r²SCAN+rVV10": 0.49, "HSE06-D3(BJ)": 0.6, "rev-vdW-DF2": 0.47, "RPBE": 0.55}, "agreement": "The slab's 3 methods with dispersion span 0.13 eV, or 27% of r²SCAN+rVV10's value.", "zero_point_term_to_add_eV": {"r²SCAN+rVV10": -0.02}}, {"quantity": "saddle's energy from the gas", "definition": "The energy of the saddle less that of the reactants apart. It's negative where the saddle lies below the gas's level.", "eV": {"r²SCAN+rVV10": -1.29, "HSE06-D3(BJ)": -1.22, "rev-vdW-DF2": -1.01, "RPBE": 0.06}, "agreement": "The slab's 3 methods with dispersion agree on the sign, and span 0.28 eV, or 22% of r²SCAN+rVV10's value. RPBE, without dispersion, has the opposite sign to r²SCAN+rVV10."}, {"quantity": "reverse barrier", "definition": "The energy of the saddle less that of the path's end.", "eV": {"r²SCAN+rVV10": 0.56, "HSE06-D3(BJ)": 0.54, "rev-vdW-DF2": 0.54, "RPBE": 0.52}, "agreement": "The slab's 3 methods with dispersion span 0.02 eV, or 4% of r²SCAN+rVV10's value.", "zero_point_term_to_add_eV": {"r²SCAN+rVV10": -0.01}}, {"quantity": "adsorption energy", "definition": "The energy of the adsorbed complex less that of the reactants apart. It's negative where the gas binds, before it reacts. Only places near the reacting sites were searched.", "eV": {"r²SCAN+rVV10": -1.78, "HSE06-D3(BJ)": -1.81, "rev-vdW-DF2": -1.48, "RPBE": -0.48}, "agreement": "The slab's 3 methods with dispersion agree on the sign, and span 0.33 eV, or 19% of r²SCAN+rVV10's value. RPBE, without dispersion, has the same sign as r²SCAN+rVV10."}, {"quantity": "reaction energy", "definition": "The energy of the path's end less that of the reactants apart. It's negative where the step releases energy. The product is the minimum in which this path ends, and may not be the lowest.", "eV": {"r²SCAN+rVV10": -1.85, "HSE06-D3(BJ)": -1.76, "rev-vdW-DF2": -1.55, "RPBE": -0.46}, "agreement": "The slab's 3 methods with dispersion agree on the sign, and span 0.30 eV, or 16% of r²SCAN+rVV10's value. RPBE, without dispersion, has the same sign as r²SCAN+rVV10."}], "rate_constants": {"about": "log₁₀ of rates in s⁻¹ over one saddle at one site, by harmonic transition-state theory. Each takes its method's energies, and r²SCAN+rVV10's quantum vibrations of the atoms that the zero-point terms cover, with those under 50 cm⁻¹ raised to that. The spread is that of the methods with dispersion. It isn't the whole error, since tunnelling, other paths, anharmonic motion and the other atoms' entropy are left out. None is given where a barrier is too low for the theory, or from a molecule that the method binds by under 3kT. They haven't been checked against measurements, and aren't rates of growth or etching.", "tables": [{"of": "From the adsorbed complex over the saddle. The molecule can desorb instead, so this doesn't rank gases by how readily they react.", "rates": [{"celsius": 100, "log10_per_second": {"r²SCAN+rVV10": 6.0, "HSE06-D3(BJ)": 4.5, "rev-vdW-DF2": 6.3, "RPBE": 5.2}, "spread_in_decades": 1.8}, {"celsius": 200, "log10_per_second": {"r²SCAN+rVV10": 7.4, "HSE06-D3(BJ)": 6.2, "rev-vdW-DF2": 7.6, "RPBE": 6.8}, "spread_in_decades": 1.4}, {"celsius": 300, "log10_per_second": {"r²SCAN+rVV10": 8.3, "HSE06-D3(BJ)": 7.3, "rev-vdW-DF2": 8.4, "RPBE": 7.8}, "spread_in_decades": 1.1}, {"celsius": 400, "log10_per_second": {"r²SCAN+rVV10": 8.9, "HSE06-D3(BJ)": 8.1, "rev-vdW-DF2": 9.0, "RPBE": 8.5}, "spread_in_decades": 0.9}]}, {"of": "Backwards from the path's end over the saddle.", "rates": [{"celsius": 100, "log10_per_second": {"r²SCAN+rVV10": 4.9, "HSE06-D3(BJ)": 5.2, "rev-vdW-DF2": 5.1, "RPBE": 5.4}, "spread_in_decades": 0.3}, {"celsius": 200, "log10_per_second": {"r²SCAN+rVV10": 6.5, "HSE06-D3(BJ)": 6.7, "rev-vdW-DF2": 6.7, "RPBE": 6.9}, "spread_in_decades": 0.2}, {"celsius": 300, "log10_per_second": {"r²SCAN+rVV10": 7.5, "HSE06-D3(BJ)": 7.7, "rev-vdW-DF2": 7.7, "RPBE": 7.9}, "spread_in_decades": 0.2}, {"celsius": 400, "log10_per_second": {"r²SCAN+rVV10": 8.2, "HSE06-D3(BJ)": 8.4, "rev-vdW-DF2": 8.4, "RPBE": 8.5}, "spread_in_decades": 0.2}]}]}, "notes": ["A separate search over sites and conformers found no product of this equation alone that lies more than 0.05 eV below this path's.", "In the potential, 5 of the 27 paths that were found reached the product with no saddle."], "states": {"about": "All of these are r²SCAN+rVV10's, unless a key names another method. An atom's number is its place in the cell, and a bonded neighbour is any atom within about 1.3 times the sum of the covalent radii, which at a saddle can be a mere contact. Energies count from the surface before the step, with any arriving gas far away. An imaginary wavenumber is from DFT's curvature along a direction that the optimiser's model gave, so its size is a lower limit. Stiff vibrations are the harmonic ones above 1300 cm⁻¹, of the atoms around the reacting bonds alone. A slab's gap and edges are those of the whole thin slab at its k-points, surface states and underside included, so they aren't the material's own. Where a molecule has no bound empty level, its LUMO is a state of its box. The dipole is the whole cell's, and is positive where its positive end is on top.", "in_order": [{"state": "the surface before the step", "is": "a minimum", "bonded_neighbours_Å": {"Zn114": "O122 1.84, O106 1.91, O108 1.91", "O128": "Zn120 1.84, Zn98 1.91, Zn104 1.91"}, "bader_charges_e": {"Zn114": 1.25, "O128": -1.24}, "gap_eV": {"r²SCAN+rVV10": 1.26, "HSE06-D3(BJ)": 2.55}, "band_edges_from_the_vacuum_eV": {"r²SCAN+rVV10": {"highest_filled": -5.89, "lowest_empty": -4.63}, "HSE06-D3(BJ)": {"highest_filled": -6.7, "lowest_empty": -4.15}}, "dipole_e_Å": -0.01}, {"state": "the arriving gas", "is": "a molecule of GaC₃H₉", "lengths_Å": {"Ga129–C134": 1.96}, "stiff_vibrations_per_cm": [1449, 1453, 3023, 3088, 3116], "bonded_neighbours_Å": {"Ga129": "C130 1.96, C138 1.96, C134 1.96", "C134": "H136 1.09, H137 1.09, H135 1.09, Ga129 1.96"}, "bader_charges_e": {"Ga129": 1.31, "C134": -0.41}, "homo_lumo_gap_eV": {"r²SCAN+rVV10": 5.44, "HSE06-D3(BJ)": 6.18}}, {"state": "the adsorbed complex", "is": "a minimum off the path, the lowest that was found with the gas whole, which may lie at another site", "energy_eV": -1.78, "lengths_Å": {"Ga129–C134": 2.34, "Ga129–O127": 1.94, "C134–Zn119": 2.06}, "stiff_vibrations_per_cm": [1441, 1454, 2975, 3042, 3094], "bonded_neighbours_Å": {"Zn119": "O111 1.97, O105 1.98, O127 2.05, C134 2.06", "O127": "Zn103 1.94, Zn97 1.94, Zn119 2.05, Ga129 1.94", "Ga129": "O127 1.94, C130 1.95, C138 1.96, C134 2.34", "C134": "H136 1.09, H135 1.09, H137 1.10, Zn119 2.06, Ga129 2.34"}, "bader_charges_e": {"Zn119": 1.19, "O127": -1.32, "Ga129": 1.44, "C134": -0.52, "sum over the atoms from the gas": 0.14}, "gap_eV": {"r²SCAN+rVV10": 1.3, "HSE06-D3(BJ)": 2.59}, "dipole_e_Å": 0.06, "other_bonds_since_the_reactants": "Zn119–C134 and O127–Ga129 formed"}, {"state": "the path's start", "is": "a minimum", "energy_eV": -1.65, "lengths_Å": {"Ga129–O128": 2.03, "C134–Zn114": 3.21, "Ga129–C134": 1.99}}, {"state": "the saddle", "is": "a saddle", "energy_eV": -1.29, "lengths_Å": {"Ga129–O128": 1.96, "C134–Zn114": 2.04, "Ga129–C134": 2.54}, "angles_deg": {"C134–Ga129–O128": 120, "Ga129–C134–Zn114": 83}, "imaginary_wavenumber_per_cm": 55, "stiff_vibrations_per_cm": [1435, 1450, 2967, 3035, 3122], "bonded_neighbours_Å": {"Zn114": "O122 1.91, O106 2.05, O108 2.07, C134 2.04, Ga129 3.04", "O128": "Zn120 1.95, Zn98 1.99, Zn104 2.00, Ga129 1.96", "Ga129": "C138 1.94, C130 1.97, O128 1.96, Zn114 3.04", "C134": "H135 1.09, H136 1.10, H137 1.10, Zn114 2.04"}, "bader_charges_e": {"Zn114": 1.18, "O128": -1.3, "Ga129": 1.43, "C134": -0.46, "sum over the atoms from the gas": 0.19}, "gap_eV": {"r²SCAN+rVV10": 1.29, "HSE06-D3(BJ)": 2.51}, "dipole_e_Å": 0.27}, {"state": "the path's end", "is": "a minimum", "energy_eV": -1.85, "lengths_Å": {"Ga129–O128": 2.03, "C134–Zn114": 1.97, "Ga129–C134": 3.83}, "stiff_vibrations_per_cm": [1442, 1454, 3002, 3069, 3103], "bonded_neighbours_Å": {"Zn114": "C134 1.97, O106 2.04, O108 2.06, O122 2.09", "O128": "Zn120 1.92, Zn104 1.99, Zn98 2.01, Ga129 2.03", "Ga129": "C130 1.97, C138 1.97, O122 1.98, O128 2.03", "C134": "H135 1.09, H136 1.09, H137 1.10, Zn114 1.97"}, "bader_charges_e": {"Zn114": 1.1, "O128": -1.3, "Ga129": 1.53, "C134": -0.34, "sum over the atoms from the gas": 0.27}, "gap_eV": {"r²SCAN+rVV10": 1.18, "HSE06-D3(BJ)": 2.07}, "dipole_e_Å": 0.07, "other_bonds_since_the_reactants": "O122–Ga129 formed"}]}, "structures": {"about": "Positions in Å of the reacting groups and the atoms that hold them, with the vacuum along +z. The slab is periodic in its plane, so two bonded atoms may be printed a cell apart. The minima and saddles are r²SCAN+rVV10's.", "the path's start": "Zn98 0.00 10.38 14.44; Zn104 -3.22 10.38 14.44; O106 0.04 7.12 14.34; O108 3.21 7.15 14.38; Zn114 1.61 7.98 15.05; Zn120 -1.61 7.80 14.96; O122 1.61 9.81 15.27; O128 -1.61 9.67 15.29; Ga129 -1.61 9.68 17.33; C130 -3.27 8.67 17.77; H131 -4.18 9.22 17.52; H132 -3.28 8.41 18.83; H133 -3.29 7.70 17.23; C134 0.03 8.65 17.76; H135 0.04 7.68 17.23; H136 0.05 8.39 18.82; H137 0.95 9.19 17.51; C138 -1.60 11.69 17.43; H139 -2.52 12.01 16.91; H140 -1.60 12.18 18.40; H141 -0.68 12.01 16.91", "the saddle": "Zn98 0.07 10.36 14.33; Zn104 -3.15 10.34 14.53; O106 0.05 7.16 14.28; O108 3.08 7.19 14.48; Zn114 1.46 7.95 15.52; Zn120 -1.64 7.71 14.86; O122 1.62 9.84 15.24; O128 -1.47 9.60 15.33; Ga129 -0.83 9.13 17.13; C130 -2.18 7.77 17.62; H131 -3.18 8.22 17.53; H132 -2.03 7.46 18.65; H133 -2.16 6.84 17.03; C134 0.96 7.36 17.40; H135 0.30 6.49 17.46; H136 0.85 7.96 18.31; H137 1.98 6.96 17.51; C138 -0.08 10.71 17.96; H139 -0.74 11.56 17.81; H140 0.08 10.58 19.03; H141 0.88 10.91 17.48", "the path's end": "Zn98 0.06 10.39 14.14; Zn104 -3.20 10.40 14.53; O106 0.10 7.21 14.41; O108 3.21 7.16 14.30; Zn114 1.70 7.67 15.60; Zn120 -1.54 7.93 15.00; O122 1.37 9.72 15.44; O128 -1.46 9.82 15.32; Ga129 -0.06 9.97 16.78; C130 -0.61 8.39 17.82; H131 -1.60 8.61 18.23; H132 0.07 8.19 18.65; H133 -0.67 7.45 17.26; C134 2.39 7.08 17.35; H135 1.69 6.39 17.83; H136 2.55 7.93 18.02; H137 3.34 6.55 17.24; C138 0.05 11.80 17.48; H139 -0.80 12.42 17.19; H140 0.06 11.79 18.58; H141 0.96 12.32 17.18"}, "run_times": ["search for the step's paths with the learned potential PET-MAD and D3(BJ) (141 atoms): 3,299 s on 16 vCPUs (AMD EPYC).", "first guesses at the step's saddles with the learned potential PET-MAD and D3(BJ) (141 atoms): 399 s on 16 vCPUs (AMD EPYC).", "searches for saddles and their ends with a learned potential, and not DFT, 3 runs (141 atoms): 29 to 222 s each on one shared H100.", "turning groups about their bonds, with no energies: 2 s on 4 vCPUs (AMD EPYC).", "relaxations with a learned potential, and not DFT, 2 runs (141 atoms): 29 to 49 s each on one shared H100.", "checks of the proposed structures with the learned potential PET-MAD and D3(BJ), 2 runs (141 atoms): 14 to 264 s each on 8 vCPUs (AMD EPYC, Intel Xeon).", "r²SCAN+rVV10 relaxation in our DFT code, with the learned potential PET-MAD choosing the steps, 9 runs (128 to 141 atoms): 35 to 262 s each on 16 vCPUs (AMD EPYC, Intel Xeon).", "r²SCAN+rVV10 single point in our DFT code, with a search for lower electronic states, 12 runs (128 to 141 atoms): 58 to 239 s each on 16 vCPUs (AMD EPYC, AMD EPYC 9755, Intel Xeon, Intel Xeon 6975P-C).", "r²SCAN+rVV10 relaxation of a molecule in our DFT code, with the learned potential PET-MAD choosing the steps (13 atoms): 44 s on 8 vCPUs (AMD EPYC).", "r²SCAN+rVV10 single point of a molecule in our DFT code, with a search for lower electronic states (13 atoms): 37 s on 8 vCPUs (AMD EPYC).", "r²SCAN+rVV10 search for saddles and their ends in our DFT code, with the learned potential PET-MAD choosing the steps (141 atoms): 4,583 s on 16 vCPUs (AMD EPYC).", "search for the lowest product with the learned potential PET-MAD and D3(BJ) (141 atoms): 529 s on 16 vCPUs (AMD EPYC).", "rev-vdW-DF2 single point of a molecule in our DFT code, with a search for lower electronic states (13 atoms): 20 s on 8 vCPUs (AMD EPYC).", "RPBE single point of a molecule in our DFT code, with a search for lower electronic states (13 atoms): 11 s on 8 vCPUs (AMD EPYC).", "HSE06-D3(BJ) single point of a molecule in our DFT code, with a search for lower electronic states (13 atoms): 38 s on 8 vCPUs (AMD EPYC).", "rev-vdW-DF2 single point in our DFT code, with a search for lower electronic states (128 atoms): 68 s on 16 vCPUs (AMD EPYC).", "RPBE single point in our DFT code, with a search for lower electronic states (128 atoms): 93 s on 16 vCPUs (Intel Xeon).", "HSE06-D3(BJ) single point in our DFT code, with a search for lower electronic states (128 atoms): 14 s on one H200.", "rev-vdW-DF2 single points on 3 structures in our DFT code, with a search for lower electronic states (141 atoms): 302 s on 16 vCPUs (AMD EPYC 9755).", "RPBE single points on 3 structures in our DFT code, with a search for lower electronic states (141 atoms): 163 s on 16 vCPUs (Intel Xeon 6975P-C).", "HSE06-D3(BJ) single points on 3 structures in our DFT code, with a search for lower electronic states (141 atoms): 57 s on one H100.", "r²SCAN+rVV10 force constants by finite differences in our DFT code, 4 runs (128 to 141 atoms): 565 to 1,832 s each on 16 vCPUs (AMD EPYC, AMD EPYC 9755, Intel Xeon 6975P-C).", "r²SCAN+rVV10 force constants by finite differences in our DFT code (13 atoms): 201 s on 8 vCPUs (AMD EPYC)."]}